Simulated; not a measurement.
{"formula": "SrB4O7", "space_group": "Pmn2_1", "property": "relaxed structure and ground state", "method": {"name": "LDA", "program": "dft", "in_general": "The crystal is relaxed with density functional theory in a plane-wave PAW code, using LDA, the local density approximation, with spin. DFT starts from a learned potential's guess (PET-MAD or PET-OMat) where that lies near the starting structure, and from the starting structure too where the guess goes far. A few collinear magnetic orders are tried wherever a moment survives, and the relaxation keeps the starting symmetry unless such an order lowers it. All this is at 0 K, for perfectly ordered crystals, without zero-point energy, spin–orbit coupling, a Hubbard U or long-range dispersion forces.", "caveats": ["Its PAW files were made for PBE, and in tests two programs' LDA formation energies typically differed by 0.01 eV per atom, and by 0.02 in oxides."]}, "values": {"volume_Å3_per_atom": 8.09, "density_g_per_cm3": 4.15, "formation_energy_eV_per_atom": -2.999, "band_gap_eV": 7.28, "least_direct_gap_eV": 7.66, "magnetic_order": "none"}, "structure": {"cell": {"a": 10.598, "b": 4.376, "c": 4.187}, "sites": [["Sr", "2a", 0, 0.2117, 0], ["B", "4b", 0.1214, 0.6744, 0.4691], ["B", "4b", 0.2491, 0.8222, 0.991], ["O", "2a", 0, 0.7773, 0.5767], ["O", "4b", 0.1347, 0.7249, 0.1298], ["O", "4b", 0.14, 0.3554, 0.5416], ["O", "4b", 0.2235, 0.866, 0.6334]], "relaxed_in": "LDA", "starting_structure": "a measured one from the Crystallography Open Database", "before_relaxation": {"space_group": "Pmn2_1", "cell": {"a": 10.724, "b": 4.447, "c": 4.239}, "sites": [["Sr", "2a", 0, 0.212, 0], ["B", "4b", 0.122, 0.674, 0.469], ["B", "4b", 0.249, 0.821, 0.995], ["O", "2a", 0, 0.774, 0.576], ["O", "4b", 0.135, 0.726, 0.132], ["O", "4b", 0.141, 0.357, 0.541], ["O", "4b", 0.223, 0.868, 0.636]]}}, "measured": ["Measured at an unlisted temperature: a = 10.724 Å, b = 4.447 Å and c = 4.239 Å (Gaodeng Xuexiao Huaxue Xuebao 22, 154, 2001; COD 1532016). The relaxed volume is 4.0% smaller. In the measured cell, the relaxed fractional coordinates put every atom within 0.02 Å of its measured place."], "notes_on_the_results": {"notes": ["Relaxed SrB₄O₇: space group Pmn2_1, 24 atoms in the primitive cell, 8.09 Å³ per atom, 4.15 g/cm³", "Neighbours: Sr has 13 O at 2.51 to 3.07 Å [2 more O at 3.20 Å]. B1 and B2 have 4 O at 1.41 to 1.53 Å. O1 has 2 B at 1.44 Å (127° apart) and 3 Sr (1 at 2.60, 1 at 3.04 and 1 at 3.07 Å). O2 and O3 have 2 B at 1.41 to 1.44 Å (122 to 128° apart) and 2 Sr at 2.51 to 2.78 Å. O4 has 3 B (1 at 1.52 and 2 at 1.53 Å) and 1 Sr at 3.00 Å. The shortest Sr–B distance is 3.10 Å.", "Formation energy: −2.999 eV per atom, from fcc Sr (space group Fm-3m), α-rhombohedral B (space group R-3m) and O₂ molecules.", "Magnetism: no moments survive from a start with parallel spins.", "Band gap (LDA): 7.28 eV, indirect, from the zone-boundary point k = (0.5, 0.5, 0.5) to Γ. The least direct gap is 7.66 eV, at Γ. Here k is in the reciprocal axes of the conventional cell."]}, "run_times": {"this_calculation": ["LDA single point, 2 runs (24 atoms): 16 s (196 k-points) and 20 s (60 k-points, spin-polarised) on 4 vCPUs (AMD EPYC).", "LDA relaxation (24 atoms, 60 k-points, 6 steps): 20 s on 4 vCPUs (AMD EPYC).", "LDA single point with band energies (24 atoms, 60 k-points, bands at 85 k-points): 13 s on 16 vCPUs (AMD EPYC).", "LDA single point with band energies, 3 runs (24 atoms, 60 k-points): from 10 s (bands at 7 k-points) to 19 s (bands at 32 k-points) on 4 vCPUs (AMD EPYC), summing to 42 s.", "Together these used 10 vCPU-minutes."]}}